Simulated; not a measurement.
{"formula": "Ti2Ni9Zn", "space_group": "P4/mmm", "property": "Bader charges", "method": {"name": "r²SCAN, with Bader's analysis of the density", "program": "our DFT code", "known_error": "In our tests on over 100 crystals, our DFT code's and VASP's mean charges of an element differed by 0.01 e in the median, and by about 0.3 e at most, in perchlorates, where our DFT code's match a calculation with all the electrons."}, "notes": ["Sites are numbered by element in the order of the structure's list, and are given only where an element's atoms differ by 0.05 e or more.", "A Bader charge is not an oxidation state: in a salt it's usually smaller, and in an alloy it also counts how the atoms share the space.", "Our own script averages the atoms' charges, and gives any maximum of the density on a bond between two like atoms of a non-metal or metalloid to those atoms.", "Electrons between the atoms, as in an electride, count as an atom's unless the density has a maximum there.", "The remaining notes are on the crystal's structure and ground state.", "r²SCAN can give a metal moments that are too large, or that the real one lacks, and can choose the wrong order."], "caution": "The crystal's structure or ground state is in some doubt; see the notes after the results.", "structure": {"cell": {"a": 3.564, "c": 10.631}, "sites": [["Ti", "2g", 0, 0, 0.329], ["Ni", "1c", 0.5, 0.5, 0], ["Ni", "2e", 0, 0.5, 0.5], ["Ni", "2h", 0.5, 0.5, 0.3326], ["Ni", "4i", 0, 0.5, 0.1644], ["Zn", "1a", 0, 0, 0]], "relaxed_in": "r²SCAN", "starting_structure": "a calculated one from the Alexandria database"}, "values": {"mean_charges_e": {"Ti": 1.45, "Ni": -0.36, "Zn": 0.31}, "charges_of_unlike_sites_e": {"Ni1": -0.1, "Ni2": -0.47, "Ni3": -0.47, "Ni4": -0.31}, "mean_basin_volumes_Å3": {"Ti": 8.8, "Ni": 11.9, "Zn": 10.5}}, "ground_state": {"method": "r²SCAN", "program": "our DFT code", "energy_above_hull_meV_per_atom": 0, "magnetic_order": "ferromagnetic", "kind_of_order_is_decided_in_this_method": false}, "notes_on_the_results": {"notes": ["The remaining notes are on the crystal's structure and ground state.", "The magnetic order is undecided, since the lowest states are too close to rank with confidence."]}, "run_times": {"this_property": ["Our DFT code, r²SCAN single point with Bader charges (12 atoms, 784 k-points, spin-polarised): 70 s on 16 vCPUs (AMD EPYC)."]}}